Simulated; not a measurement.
{"formula": "NaLiTa2S4", "space_group": "P-3m1", "property": "spin–orbit splittings at the band edges", "method": {"name": "r²SCAN with spin–orbit coupling", "program": "dft", "known_error": "In our tests on 11 semiconductors with no atom heavier than tellurium, r²SCAN's split-off energies were typically 5% under the measured ones (in Carrier and Wei, arXiv:cond-mat/0403409), while its gaps are usually too narrow, and its spin splittings have had only one test against measurement (Sakano et al., arXiv:1205.3005)."}, "notes": ["The bands, and so the gap, were made self-consistent with spin–orbit coupling, with no atom moved.", "The crystal has an inversion, which with time reversal keeps every level twofold, so no band's spins are split.", "Coordinates of k are in the reciprocal axes of the conventional cell."], "structure": {"cell": {"a": 3.37, "c": 13.55}, "sites": [["Na", "1a", 0, 0, 0], ["Li", "1b", 0, 0, 0.5], ["Ta", "2c", 0, 0, 0.2626], ["S", "2d", "1/3", "2/3", 0.1474], ["S", "2d", "1/3", "2/3", 0.378]], "relaxed_in": "r²SCAN", "starting_structure": "a calculated one from the Open Quantum Materials Database"}, "values": {"r²SCAN_gap_without_the_coupling_eV": 0.79, "r²SCAN_gap_with_the_coupling_eV": 0.77, "valence_top_at": "Γ", "conduction_bottom_at": "near k = (0.16, 0.16, 0)", "valence_spin_splitting_meV": 0, "valence_spin_splitting_coefficient_α_eV_Å": 0, "conduction_spin_splitting_meV": 0, "conduction_spin_splitting_coefficient_α_eV_Å": 0}, "ground_state": {"method": "r²SCAN", "program": "dft", "energy_above_hull_meV_per_atom": 1, "magnetic_order": "none"}, "notes_on_the_results": {"notes": ["Without the coupling, neither edge is a threefold level that lies clear of the other bands, so no split-off energy is given.", "The remaining notes are on the crystal's structure and ground state.", "At its size, the gap in r²SCAN is typically 20 to 40% too narrow, by our tests, and can be under half the real one."]}, "run_times": {"this_property": ["r²SCAN+SOC single point with band energies (8 atoms, 144 k-points, with a search for the band edges over many further k-points): 8 s on 16 vCPUs (Intel Xeon)."]}}